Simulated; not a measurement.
{"title": "Later ligand exchange, on hydroxylated monoclinic ZrO₂(-111), with 4.5 bridging OH per nm²: first ZrI₄ binds at O–H and loses I as HI; and in this step the grafted group loses I as HI to another O–H", "sort": "later ligand exchange", "process": "Steps of this sort occur in a precursor's half-cycle of atomic layer deposition. These molecules and this surface are one of many combinations that were calculated for comparison, and need not be a working process.", "equation": "O–H* + O–ZrI₃* → (O)₂ZrI₂* + HI", "notation": "A star marks what is bound to the surface. The atoms before a grafted atom count the surface's hydrogens that its ligands have taken, and it may be bonded to more.", "surface": "hydroxylated monoclinic ZrO₂(-111), with 4.5 bridging OH per nm², carrying the product of O–H* + ZrI₄ → O–ZrI₃* + HI. Its Zr atom is bonded to two O and one OH of the face's own", "molecules": ["ZrI₄, zirconium tetraiodide", "HI, hydrogen iodide"], "series": [{"series": "on several surfaces: first ZrI₄ binds at X–H and loses I as HI; and in this step the grafted group loses I as HI to another X–H", "what_changes": "the surface", "here": "hydroxylated monoclinic ZrO₂(-111), with 4.5 bridging OH per nm²"}, {"series": "on hydroxylated monoclinic ZrO₂(-111), with 4.5 bridging OH per nm²: first ZrL₄ binds at O–H and loses L as HL; and in this step the grafted group loses L as HL to another O–H", "what_changes": "the ligand L", "here": "I"}, {"series": "on hydroxylated monoclinic ZrO₂(-111), with 4.5 bridging OH per nm²: ZrI₄ loses one I after another, the first as it arrives from the gas", "what_changes": "the number of ligands already lost", "here": 1}], "method": {"slab": "The slab was cut from the bulk crystal, with 3 trilayers, of which the lowest is held. Water was split on it, at places that were sought with the learned potential PET-MAD and ranked in r²SCAN+rVV10. Its back has the same ending, which is held too. The cell has r²SCAN+rVV10's own lattice constants. Every OH bridges two Zr, whereas half of those on the like face of HfO₂ are terminal, so the two differ in their sites as well as their cation. For this record DFT relaxed all but the 45 held atoms of the slab's 129 (Zr₃₇H₁₁O₇₈I₃), in a periodic cell of 11.97 by 12.18 Å at 114° (1.33 nm²) that is 27.5 Å high. Any DFT that went into making the slab beforehand, as for its lattice constants, was done in our DFT code, another plane-wave PAW code.", "dft": "Plane-wave PAW DFT in VASP 6.6.1, with a cutoff of 500 eV, the Γ point alone, Gaussian smearing of 0.01 eV and a dipole correction. Each gas is one molecule in a box, at the same cutoff. The PAW datasets are VASP's H_GW, I, O_GW_new and Zr_sv_GW, whose projectors are applied in real space on slabs. Structures were converged on r²SCAN+rVV10's own forces, to 0.03 eV/Å unless a doubt says otherwise, by our optimiser, in which a learned potential only chooses the next point. Each energy is then a single point from a fresh start, with its total moment held at a whole number. Where a closed shell on a slab had orbitals that polarise easily, or a narrow gap, a start with opposed moments was tried too, and a triplet if that won, if the gap was narrow or, in r²SCAN+rVV10, if one atom had filled and empty levels close together. A molecule with a small gap was tried at other total moments. Other methods began from r²SCAN+rVV10's moments, and on a slab kept an open shell's total. The lowest state is given, and that search can miss a lower one. The values in HSE06-D3(BJ), rev-vdW-DF2 and RPBE are such single points on r²SCAN+rVV10's structures, and not those methods' own minima or saddles. RPBE has no dispersion term, so can put a state that dispersion binds, as it does a large adsorbed molecule, far too high. Short launches in RPBE start each run, seed its spins, and print the charges of r²SCAN+rVV10's orbitals, which they then hold still. Their energies and forces, of which VASP can warn, aren't used.", "search": "Paths were searched with the potential PET-MAD (PET-MAD-S 1.6, learned from r²SCAN without spin), with D3(BJ) added. From 21 choices of reacting atoms it relaxed 192 poses with the bonds half made, tried to climb from 33 of them to saddles, and drove the bonds from 20 other starts, and found 21 paths, repeats included. The choices were of these sorts: at an OH bonded to three Zr, with that group's own hydrogen; at an OH bonded to two Zr, with that group's own hydrogen; at an O atom bonded to three Zr, with the proton of a neighbour, an OH bonded to two Zr; with the proton of an OH bonded to two Zr, the Zr keeping the bonds that it has. A second learned potential made 149 further searches for saddles. The path that is given began as the second potential's proposal. 5 of the lowest paths were then tried in DFT. The record gives one that runs downhill from the gas if there is one, and otherwise the lowest, preferring those without side reactions. Each saddle has a negative curvature in DFT, and was followed down on both sides. A lower path, or another reaction altogether, may exist.", "zero_point_terms": "They are harmonic, from the vibrations of 12 atoms at and around the reacting bonds, with all the others held. Each is for r²SCAN+rVV10's own states, and needn't suit a method whose value is between others. DFT's are from central differences of 0.03 Å, which soften the turning of an X–H, so that a free H₂'s or HF's reads up to about 200i cm⁻¹. "}, "known_errors": ["This sort of step missed our check against measurements. Against 4 measured apparent activation energies, of silanes with silica's OH and of water with Al–CH₃, with zero-point terms added, r²SCAN+rVV10 was off by 0.27 eV on average (31% of their mean size), and too low in 2. On the same structures the error was 0.26 eV (30%) in HSE06-D3(BJ), 0.28 eV (33%) in rev-vdW-DF2, 0.48 eV (56%) in RPBE. Of 5 differences over 0.3 eV between those cases, r²SCAN+rVV10 had the right sign in 3, and was off by 0.45 eV (55%) on average. One reference was measured in supercritical CO₂, and one is our slope through two measured rates. No barrier of a metal precursor, or on a nitride, was checked. As a rough test of energies, one molecule's ligand exchanges in r²SCAN+rVV10 released this share of a whole cycle's measured heat, which includes the film's condensation: 72% for Al₂O₃. These checks, and any counts of repeated searches, are from calculations in our DFT code, another code. On our DFT code's structures for 81 cases, VASP's barriers and energies differed from that code's by a mean 0.016 eV in r²SCAN+rVV10 (1.4% of their mean size), by 0.009 eV or less in HSE06-D3(BJ) and RPBE (under 1%), and by 0.031 eV in rev-vdW-DF2 (3%). In the 38 quickest of 64 cases that were repeated whole, r²SCAN+rVV10's values differed by a median 0.013 eV (1%). But three of those searches ended with another path or site, and had values up to fourfold, or 1.5 eV, apart.", "In 97 random steps of this kind, searched with one potential, a second search with twice the tries found a path more than 0.1 eV lower, or one with no barrier, in 16, where barriers averaged 0.9 eV. Three slower ones hadn't ended, and neither search can find a mechanism that wasn't among its routes.", "In our DFT code, a finer k-mesh moved barriers and reaction energies by under 0.01 eV on average (under 1%), and by 0.17 eV at most.", "Energies are electronic ones, extrapolated to no smearing, with no zero-point, thermal or entropy terms and no spin–orbit coupling. They hold for this slab and coverage, and the slab's size wasn't varied for this case."], "doubts": ["Some of these results are doubtful; see the notes after them."], "reacting_bonds": {"site_and_mechanism": "at an OH bonded to two Zr, with that group's own hydrogen", "bonds_to_form": ["H125–I128", "Zr126–O118"], "bonds_to_break": ["O118–H125"], "bonds_free_to_break_or_stay": ["Zr126–I128"]}, "outcome": "Three saddles were found on the path. The path's largest rise is from intermediate 2 to the products apart.", "values": [{"quantity": "barrier", "definition": "The energy of saddle 3 less that of intermediate 2. It's the path's largest rise from a minimum to a later saddle.", "eV": {"r²SCAN+rVV10": 1.94, "HSE06-D3(BJ)": 2.01, "rev-vdW-DF2": 1.73, "RPBE": 1.27}, "agreement": "The slab's 3 methods with dispersion span 0.28 eV, or 14% of r²SCAN+rVV10's value.", "zero_point_term_to_add_eV": {"r²SCAN+rVV10": -0.13}}, {"quantity": "reverse barrier, out of an earlier well", "definition": "The energy of saddle 2 less that of intermediate 2. It's the largest such rise on the way back from the path's end. Intermediate 2 comes before the step's own change is complete, and from the path's end back to it the largest rise is only 0.11 eV in r²SCAN+rVV10.", "eV": {"r²SCAN+rVV10": 1.4, "HSE06-D3(BJ)": 1.4, "rev-vdW-DF2": 1.31, "RPBE": 1.09}, "agreement": "The slab's 3 methods with dispersion span 0.09 eV, or 6% of r²SCAN+rVV10's value.", "zero_point_term_to_add_eV": {"r²SCAN+rVV10": -0.02}}, {"quantity": "largest rise", "definition": "Each method's own largest rise from one state to a later one, between the reactants and the products, among the states that it calculated. In r²SCAN+rVV10 it's from intermediate 2 to the products apart.", "eV": {"r²SCAN+rVV10": 2.44, "HSE06-D3(BJ)": 2.67, "rev-vdW-DF2": 2.21, "RPBE": 1.32}, "agreement": "The slab's 3 methods with dispersion span 0.46 eV, or 19% of r²SCAN+rVV10's value.", "zero_point_term_to_add_eV": {"r²SCAN+rVV10": -0.16}}, {"quantity": "reaction energy"}, {"quantity": "reaction energy to the lowest product found"}, {"quantity": "reaction energy before anything leaves"}, {"quantity": "desorption energy of what leaves", "definition": "The energy of the products apart less that of the path's end. It includes the surface's relaxation afterwards, and no barrier to it was searched for.", "eV": {"r²SCAN+rVV10": 0.61, "HSE06-D3(BJ)": 0.78, "rev-vdW-DF2": 0.58, "RPBE": -0.01}, "agreement": "The slab's 3 methods with dispersion agree on the sign, and span 0.20 eV, or 33% of r²SCAN+rVV10's value.", "zero_point_term_to_add_eV": {"r²SCAN+rVV10": -0.04}}], "rate_constants": {"about": "log₁₀ of rates in s⁻¹ over one saddle at one site, by harmonic transition-state theory. Each takes its method's energies, and r²SCAN+rVV10's quantum vibrations of the atoms that the zero-point terms cover, with those under 50 cm⁻¹ raised to that. The spread is that of the methods with dispersion. It isn't the whole error, since tunnelling, other paths, anharmonic motion and the other atoms' entropy are left out. None is given where a barrier is too low for the theory, or from a molecule that the method binds by under 3kT. They haven't been checked against measurements, and aren't rates of growth or etching.", "tables": [{"of": "From intermediate 2 over saddle 3. The products lie above this saddle, so the whole step can be far slower.", "rates": [{"celsius": 100, "log10_per_second": {"r²SCAN+rVV10": -11.6, "HSE06-D3(BJ)": -12.5, "rev-vdW-DF2": -8.8, "RPBE": -2.6}, "spread_in_decades": 3.7}, {"celsius": 200, "log10_per_second": {"r²SCAN+rVV10": -6.4, "HSE06-D3(BJ)": -7.1, "rev-vdW-DF2": -4.2, "RPBE": 0.7}, "spread_in_decades": 2.9}, {"celsius": 300, "log10_per_second": {"r²SCAN+rVV10": -2.9, "HSE06-D3(BJ)": -3.6, "rev-vdW-DF2": -1.1, "RPBE": 2.9}, "spread_in_decades": 2.5}, {"celsius": 400, "log10_per_second": {"r²SCAN+rVV10": -0.6, "HSE06-D3(BJ)": -1.1, "rev-vdW-DF2": 1.0, "RPBE": 4.4}, "spread_in_decades": 2.1}]}, {"of": "Backwards from intermediate 2 over saddle 2.", "rates": [{"celsius": 100, "log10_per_second": {"r²SCAN+rVV10": -5.8, "HSE06-D3(BJ)": -5.8, "rev-vdW-DF2": -4.6, "RPBE": -1.7}, "spread_in_decades": 1.2}, {"celsius": 200, "log10_per_second": {"r²SCAN+rVV10": -1.8, "HSE06-D3(BJ)": -1.8, "rev-vdW-DF2": -0.9, "RPBE": 1.4}, "spread_in_decades": 0.9}, {"celsius": 300, "log10_per_second": {"r²SCAN+rVV10": 0.8, "HSE06-D3(BJ)": 0.8, "rev-vdW-DF2": 1.6, "RPBE": 3.4}, "spread_in_decades": 0.8}, {"celsius": 400, "log10_per_second": {"r²SCAN+rVV10": 2.6, "HSE06-D3(BJ)": 2.6, "rev-vdW-DF2": 3.3, "RPBE": 4.9}, "spread_in_decades": 0.7}]}]}, "notes": ["HSE06-D3(BJ)'s exact exchange is on VASP's coarser grid (PRECFOCK = Fast). "], "states": {"about": "All of these are r²SCAN+rVV10's, unless a key names another method. An atom's number is its place in the cell, and a bonded neighbour is any atom within about 1.3 times the sum of the covalent radii, which at a saddle can be a mere contact. Energies count from the surface before the step, with any arriving gas far away. An imaginary wavenumber is from DFT's curvature along a direction that the optimiser's model gave, so its size is roughly a lower limit. Stiff vibrations are the harmonic ones above 1300 cm⁻¹, of the atoms around the reacting bonds alone. A slab's gap and edges are those of the whole thin slab at its k-points, surface states and underside included, so they aren't the material's own. Where a molecule has no bound empty level, its LUMO is a state of its box. The dipole is the whole cell's, and is positive where its positive end is on top. Bader's charges are from VASP's smooth valence density, in basins that critic2 found, and in tests lay up to 0.23 e from those of our DFT code (about 6% of Si's, and 10% of H's). ", "in_order": [{"state": "the surface before the step", "is": "a minimum", "energy_eV": 0.0, "lengths_Å": {"H125–I128": 6.3, "Zr126–O118": 5.29, "O118–H125": 0.97, "Zr126–I128": 2.83}, "stiff_vibrations_per_cm": [3527, 3686], "bonded_neighbours_Å": {"O118": "H125 0.97, Zr98 2.14, Zr91 2.37", "H125": "O118 0.97", "Zr126": "O119 1.88, O110 2.09, O115 2.33, I128 2.83, I127 2.93, I129 3.03", "I128": "Zr126 2.83"}, "bader_charges_e": {"O118": -1.35, "H125": 0.62, "Zr126": 2.32, "I128": -0.62}, "gap_eV": {"r²SCAN+rVV10": 3.28, "HSE06-D3(BJ)": 4.04}, "band_edges_from_the_vacuum_eV": {"r²SCAN+rVV10": {"highest_filled": -6.65, "lowest_empty": -3.37}, "HSE06-D3(BJ)": {"highest_filled": -7.07, "lowest_empty": -3.03}}, "dipole_e_Å": -0.91}, {"state": "the path's start", "is": "a minimum", "energy_eV": 0.0, "lengths_Å": {"H125–I128": 6.21, "Zr126–O118": 5.29, "O118–H125": 0.97, "Zr126–I128": 2.83}}, {"state": "saddle 1", "is": "a saddle", "energy_eV": 0.54, "lengths_Å": {"H125–I128": 4.06, "Zr126–O118": 4.68, "O118–H125": 0.96, "Zr126–I128": 3.59}, "angles_deg": {"O118–H125–I128": 122, "Zr126–I128–H125": 147, "H125–O118–Zr126": 93, "I128–Zr126–O118": 140}, "stiff_vibrations_per_cm": [3673, 3760], "bonded_neighbours_Å": {"O118": "H125 0.96, Zr98 2.17, Zr105 2.33", "H125": "O118 0.96", "Zr126": "O119 1.87, O110 2.07, O115 2.29, I129 2.83, I127 2.90, I128 3.59", "I128": "Zr100 3.03, Zr126 3.59"}, "bader_charges_e": {"O118": -1.33, "H125": 0.64, "Zr126": 2.33, "I128": -0.66}, "gap_eV": {"r²SCAN+rVV10": 2.77, "HSE06-D3(BJ)": 3.53}, "dipole_e_Å": -1.1, "other_bonds_since_the_reactants": "Zr100–I128 and Zr105–O118 formed, and Zr91–O118 and Zr105–I129 parted"}, {"state": "intermediate 1", "is": "a minimum", "energy_eV": 0.31, "lengths_Å": {"H125–I128": 2.87, "Zr126–O118": 4.55, "O118–H125": 0.97, "Zr126–I128": 4.79}, "other_bonds_since_the_reactants": "Zr100–I128 and Zr105–O118 formed, and Zr91–O118 and Zr105–I129 parted"}, {"state": "saddle 2", "is": "a saddle", "energy_eV": 0.75, "lengths_Å": {"H125–I128": 3.72, "Zr126–O118": 3.68, "O118–H125": 0.97, "Zr126–I128": 4.84}, "angles_deg": {"O118–H125–I128": 107, "Zr126–I128–H125": 153, "H125–O118–Zr126": 86, "I128–Zr126–O118": 142}, "stiff_vibrations_per_cm": [3684, 3761], "bonded_neighbours_Å": {"O118": "H125 0.97, Zr105 2.06", "H125": "O118 0.97", "Zr126": "O119 1.84, O110 2.09, O115 2.26, I129 2.79, I127 2.86", "I128": "Zr100 2.97"}, "bader_charges_e": {"O118": -1.28, "H125": 0.61, "Zr126": 2.32, "I128": -0.65}, "gap_eV": {"r²SCAN+rVV10": 2.79, "HSE06-D3(BJ)": 3.54}, "dipole_e_Å": -1.12, "other_bonds_since_the_reactants": "Zr100–I128 and Zr105–O118 formed, and Zr91–O118, Zr98–O118 and Zr105–I129 parted"}, {"state": "intermediate 2", "is": "a minimum", "energy_eV": -0.64, "lengths_Å": {"H125–I128": 2.8, "Zr126–O118": 2.17, "O118–H125": 0.97, "Zr126–I128": 5.6}, "stiff_vibrations_per_cm": [3690, 3702], "bonded_neighbours_Å": {"O118": "H125 0.97, Zr105 2.15, Zr126 2.17", "H125": "O118 0.97", "Zr126": "O119 1.90, O118 2.17, O110 2.19, O115 2.29, I129 2.79, I127 2.91", "I128": "Zr98 3.03"}, "bader_charges_e": {"O118": -1.34, "H125": 0.65, "Zr126": 2.42, "I128": -0.65}, "gap_eV": {"r²SCAN+rVV10": 3.45, "HSE06-D3(BJ)": 4.24}, "dipole_e_Å": -1.02, "other_bonds_since_the_reactants": "Zr98–I128 and Zr105–O118 formed, and Zr91–O118, Zr98–O118 and Zr105–I129 parted"}, {"state": "saddle 3", "is": "a saddle", "energy_eV": 1.29, "lengths_Å": {"H125–I128": 1.63, "Zr126–O118": 1.99, "O118–H125": 2.92, "Zr126–I128": 6.03}, "angles_deg": {"O118–H125–I128": 174, "Zr126–I128–H125": 154, "H125–O118–Zr126": 146, "I128–Zr126–O118": 144}, "stiff_vibrations_per_cm": [2230, 3717], "bonded_neighbours_Å": {"O118": "Zr105 1.98, Zr126 1.99", "H125": "I128 1.63", "Zr126": "O119 1.98, O118 1.99, O110 2.30, O115 2.33, I129 2.81, I127 2.92", "I128": "H125 1.63"}, "bader_charges_e": {"O118": -1.21, "H125": 0.0, "Zr126": 2.42, "I128": 0.04}, "gap_eV": {"r²SCAN+rVV10": 3.35, "HSE06-D3(BJ)": 4.14}, "dipole_e_Å": -0.98, "other_bonds_since_the_reactants": "Zr105–O118 formed, and Zr91–O118, Zr98–O118 and Zr105–I129 parted"}, {"state": "the path's end", "is": "a minimum", "energy_eV": 1.18, "lengths_Å": {"H125–I128": 1.63, "Zr126–O118": 1.98, "O118–H125": 4.11, "Zr126–I128": 4.87}, "stiff_vibrations_per_cm": [2255, 3721], "bonded_neighbours_Å": {"O118": "Zr105 1.97, Zr126 1.98", "H125": "I128 1.63", "Zr126": "O118 1.98, O119 1.98, O110 2.28, O115 2.33, I129 2.81, I127 2.91", "I128": "H125 1.63, Zr100 3.42"}, "bader_charges_e": {"O118": -1.2, "H125": -0.05, "Zr126": 2.42, "I128": 0.09}, "gap_eV": {"r²SCAN+rVV10": 3.46, "HSE06-D3(BJ)": 4.26}, "dipole_e_Å": -0.92, "other_bonds_since_the_reactants": "Zr100–I128 and Zr105–O118 formed, and Zr91–O118, Zr98–O118 and Zr105–I129 parted"}, {"state": "the surface after the step", "is": "a minimum", "lengths_Å": {"Zr126–O118": 1.98}, "stiff_vibrations_per_cm": [3714], "bonded_neighbours_Å": {"O118": "Zr105 1.97, Zr126 1.98", "Zr126": "O118 1.98, O119 1.98, O110 2.32, O115 2.34, I129 2.79, I127 2.92"}, "bader_charges_e": {"O118": -1.19, "Zr126": 2.41}, "gap_eV": {"r²SCAN+rVV10": 3.26, "HSE06-D3(BJ)": 4.06}, "band_edges_from_the_vacuum_eV": {"r²SCAN+rVV10": {"highest_filled": -6.78, "lowest_empty": -3.52}, "HSE06-D3(BJ)": {"highest_filled": -7.21, "lowest_empty": -3.15}}, "dipole_e_Å": -1.05, "other_bonds_since_the_reactants": "Zr105–O118 formed, and Zr91–O118, Zr98–O118 and Zr105–I129 parted"}, {"state": "the leaving gas", "is": "a molecule of HI", "lengths_Å": {"H125–I128": 1.61}, "stiff_vibrations_per_cm": [2344], "bonded_neighbours_Å": {"H125": "I128 1.61", "I128": "H125 1.61"}, "bader_charges_e": {"H125": -0.04, "I128": 0.04}, "homo_lumo_gap_eV": {"r²SCAN+rVV10": 5.61, "HSE06-D3(BJ)": 6.2}}]}, "structures": {"about": "Positions in Å of the reacting groups and the atoms that hold them, with the vacuum along +z. The slab is periodic in its plane, so two bonded atoms may be printed a cell apart. The minima and saddles are r²SCAN+rVV10's.", "the path's start": "Zr91 -3.45 12.82 14.11; Zr98 -3.65 9.54 14.24; Zr100 5.26 10.78 14.32; Zr105 -0.71 10.91 14.73; O110 0.87 12.50 14.96; O115 1.23 10.18 15.80; O118 -3.54 11.08 15.73; O119 2.90 13.30 16.33; H125 8.98 11.07 16.53; Zr126 1.48 12.21 16.93; I127 0.10 14.70 17.62; I128 3.14 10.61 18.58; I129 -1.04 10.93 17.99", "saddle 1": "Zr91 -3.44 12.88 14.02; Zr98 -3.62 9.47 14.35; Zr100 5.23 10.74 14.53; Zr105 -0.79 10.89 14.74; O110 0.83 12.48 14.99; O115 1.09 10.19 15.93; O118 -2.71 10.53 16.01; O119 2.91 13.37 16.31; H125 8.83 11.23 16.52; Zr126 1.57 12.21 16.91; I127 -0.08 14.48 17.62; I128 4.90 11.01 17.53; I129 0.94 10.82 19.29", "saddle 2": "Zr91 -3.48 12.90 14.01; Zr98 -3.64 9.42 14.23; Zr100 5.25 10.73 14.58; Zr105 -0.81 10.93 14.73; O110 0.77 12.48 14.95; O115 1.06 10.18 15.90; O118 -2.00 10.71 16.40; O119 2.89 13.00 16.41; H125 9.64 11.49 16.88; Zr126 1.33 12.17 16.94; I127 -0.21 14.45 17.69; I128 5.99 10.97 17.44; I129 1.61 10.59 19.23", "saddle 3": "Zr91 -3.48 12.89 14.02; Zr98 -3.65 9.40 14.18; Zr100 5.25 10.72 14.44; Zr105 -0.73 10.95 14.81; O110 0.75 12.50 14.82; O115 1.38 10.10 15.79; O118 -0.67 11.19 16.77; O119 2.73 12.96 16.39; H125 8.53 10.98 17.69; Zr126 1.10 12.05 17.04; I127 -0.11 14.63 17.64; I128 6.94 10.95 18.06; I129 2.21 10.67 19.22", "the path's end": "Zr91 -3.48 12.89 14.03; Zr98 -3.65 9.40 14.17; Zr100 5.25 10.72 14.48; Zr105 -0.73 10.95 14.80; O110 0.75 12.50 14.82; O115 1.39 10.10 15.79; O118 -0.67 11.18 16.76; O119 2.75 12.92 16.38; H125 7.33 10.63 17.67; Zr126 1.09 12.06 17.03; I127 -0.09 14.64 17.64; I128 5.74 10.89 17.86; I129 2.10 10.67 19.26"}, "notes_on_the_results": {"doubts": ["At saddle 3 none of the step's own bonds is clearly forming or breaking: each is either well beyond a bond's length or little changed by the unstable mode, in which I128 moves most. So it's either a very loose saddle or that of another motion on the way, such as a group's turning. Values that rest on it are this path's, and a better path may lie lower.", "The step draws O115 and O118, which are to hold Zr126, from 4.9 to 2.5 Å apart. Its energies include any strain of that, and may be far lower at a closer pair.", "This path's product lies 0.6 eV above the lowest that was found in r²SCAN+rVV10, so the rise to it is this path's alone, and the step's may be far lower."]}, "run_times": ["search for the lowest product with the learned potential PET-MAD and D3(BJ), 2 runs (129 to 131 atoms): 340 to 762 s each on 16 vCPUs (AMD EPYC, Intel Xeon).", "first guesses at the step's saddles with the learned potential PET-MAD and D3(BJ), 2 runs (129 to 131 atoms): 570 to 639 s each on 16 vCPUs (AMD EPYC).", "relaxations with a learned potential, and not DFT, 2 runs (127 to 129 atoms): 19 to 36 s each on one shared H100.", "checks of the proposed structures with the learned potential PET-MAD and D3(BJ), 3 runs (129 to 131 atoms): 34 to 225 s each on 8 vCPUs (AMD EPYC, Intel Xeon).", "r²SCAN+rVV10 relaxation in VASP, with the learned potential PET-MAD choosing the steps, 14 runs (126 to 129 atoms): 271 to 1,406 s each on 32 vCPUs (AMD EPYC, Intel Xeon).", "r²SCAN+rVV10 single point in VASP, after a rough start in RPBE, 21 runs (126 to 129 atoms): 330 to 1,349 s each on 32 vCPUs (AMD EPYC, Intel Xeon).", "r²SCAN+rVV10 relaxation of a molecule in VASP, with the learned potential PET-MAD choosing the steps, 2 runs (2 to 5 atoms): 65 to 196 s each on 8 vCPUs (AMD EPYC).", "r²SCAN+rVV10 single point of a molecule in VASP, after a rough start in RPBE, 2 runs (2 to 5 atoms): 103 to 413 s each on 8 vCPUs (AMD EPYC).", "relaxations with the learned potential PET-MAD and D3(BJ), 2 runs (127 to 129 atoms): 59 to 276 s each on 16 vCPUs (AMD EPYC).", "search for the step's paths with the learned potential PET-MAD and D3(BJ) (129 atoms): 4,473 s on 16 vCPUs (AMD EPYC).", "searches for saddles and their ends with a learned potential, and not DFT, 3 runs (129 atoms): 28 to 390 s each on one shared H100.", "turning groups about their bonds, with no energies: 2 s on 4 vCPUs (AMD EPYC).", "r²SCAN+rVV10 search for saddles and their ends in VASP, with the learned potential PET-MAD choosing the steps (129 atoms): 18,812 s on 32 vCPUs (AMD EPYC).", "rev-vdW-DF2 single point in VASP, after a rough start in RPBE, 8 runs (127 to 129 atoms): 323 to 986 s each on 16 vCPUs (AMD EPYC, Intel Xeon).", "RPBE single point in VASP, after a rough start in RPBE, 8 runs (127 to 129 atoms): 267 to 794 s each on 16 vCPUs (AMD EPYC, Intel Xeon).", "HSE06-D3(BJ) single point in VASP, after a rough start in RPBE, 8 runs (127 to 129 atoms): 868 to 1,409 s each on 32 vCPUs (AMD EPYC, Intel Xeon).", "rev-vdW-DF2 single point of a molecule in VASP, after a rough start in RPBE (2 atoms): 30 s on 8 vCPUs (AMD EPYC).", "RPBE single point of a molecule in VASP, after a rough start in RPBE (2 atoms): 15 s on 8 vCPUs (AMD EPYC).", "HSE06-D3(BJ) single point of a molecule in VASP, after a rough start in RPBE (2 atoms): 22 s on 8 vCPUs (AMD EPYC).", "r²SCAN+rVV10 force constants by finite differences in VASP, 7 runs (127 to 129 atoms): 7,837 to 13,989 s each on 32 vCPUs (AMD EPYC, Intel Xeon).", "r²SCAN+rVV10 force constants by finite differences in VASP (2 atoms): 235 s on 8 vCPUs (AMD EPYC)."]}